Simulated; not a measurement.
{"material": "amorphous SiO₂/largely crystalline HfO₂ with an oxide layer of 75% Na and 25% In", "family": "dipole layers between amorphous silica and largely crystalline hafnia", "design": {"dopant": "In", "codopant": "Na", "share": 75}, "added_cations_1e14_per_cm2": {"In": 1.81, "Na": 5.44}, "method": "Learned potentials made this structure. NEP89 quenched the two films, and PET-MAD relaxed them, and then, with every mass set to 25 u, melted the middle of the stack at 5000 K, held it at 3200 K for 4.5 ps, cooled it to 1400 K in 9 ps and then to 100 K, and relaxed it. r²SCAN at 500 eV (PAW, Γ point, dipole correction) then relaxed it for up to 12 steps, towards 0.12 eV/Å. Atoms tagged 0 stayed where the potentials put them, and those tagged 2 moved as one body. The undoped stacks' and crystalline oxides' values were calculated beforehand in the DFT code, with the same PAW files. A threshold shift is the vacuum step of a blank, which is the same stack with a layer of HfO₂, less this stack's.", "check_against_measurements": "This method missed its check: for six elements, differences between mean shifts were 0.32 V off, where 0.25 was allowed and predicting no change gives 0.44. That supports a large change's direction, and not its size. The other quantities are unchecked. No measured shift was compared for In. No measured shift was compared for Na.", "limits": "There is no silicon channel, gate metal or fixed charge, and the layer was put at the interface by hand. The potentials have no explicit long-range electrostatics. PET-MAD's energies favour large dipoles more than r²SCAN's do, so it probably exaggerates differences between layers. The slab's free faces can set its gap. The melt's height is fixed by an assumed volume for each oxide, which the added thickness mostly repeats.", "note": "This is one small glass. Its step scatters from glass to glass by 0.6 to 1.2 V, depending on the layer, so only the mean of many is a prediction. A state's shares are as the DFT code divides it among the atoms, and another division would give other shares.", "zero_of_the_shifts": "The blank only adds HfO₂ to HfO₂, which should shift nothing, yet its vacuum step lies 0.26 ± 0.05 V from that of the stack with no layer, for an unknown cause. So the zero of these shifts is unsure by about that much, and those from the blank were mostly more negative than the measured ones.", "threshold_shift_of_all_cells_V": {"mean": -1.382, "standard_error": 0.087, "cells": 126, "mean_from_the_stack_with_no_layer": -1.115}, "r2SCAN": {"vacuum_step_hafnia_less_silica_eV": -0.125, "slab_gap_eV": 2.466, "highest_filled_state_shares": {"O": 0.91, "Si": 0.0, "Hf": 0.01, "Na": 0.07, "In": 0.02}, "lowest_empty_state_shares": {"O": 0.54, "Si": 0.06, "Hf": 0.04, "Na": 0.04, "In": 0.31}, "threshold_shift_V": -1.666, "largest_force_left_eV_per_angstrom": 0.101, "dopants": {"In": {"effective_coordination_number": 4.1, "oxygen_bond_angstrom": 2.121, "share_of_its_oxygens_on_Si": 0.33, "share_of_its_oxygens_on_Hf": 0.67}, "Na": {"effective_coordination_number": 3.82, "oxygen_bond_angstrom": 2.359, "share_of_its_oxygens_on_Si": 0.35, "share_of_its_oxygens_on_Hf": 0.6}}, "Si_O_Si_bridges": 46, "oxygens_on_one_Si": 4, "O_O_bonds": 0}, "structure_from_the_learned_potentials": {"cell_angstrom": [10.5, 10.5, 28.0], "elements": "O O Si O Si O Si O O O O Si O Si O O Si O O O O O O Si O O O O Si O O O Si Si Si O O Si O O Si O Si O O Si Si O O Si O Si Si O Si Si O O O O O O O O O O O Si O O Si Si Hf O O Hf O Hf Hf O O O O O O Hf O Hf O O O O O Hf Hf O Hf Hf O O Hf Hf O O Hf Hf Hf O O Hf O Hf O O O O O O Hf Hf O O O Hf O Hf O O O O O O O O O O O O Hf O O O Hf Hf Na O Na In Na Na Na O Na O In O O O", "tags": "11100011000100101010111111001111011110100100110001010000101110011011010122222211221222221121222212211121121121211122221212121121112111112112112111111111111111", "positions_angstrom": [[6.902, 2.844, 10.312], [3.625, 8.176, 11.414], [9.67, 7.215, 10.144], [10.055, 2.446, 8.866], [4.059, 4.326, 5.916], [10.076, 6.903, 7.707], [4.437, 6.995, 10.64], [6.988, 4.299, 12.521], [9.13, 8.247, 5.829], [6.52, 6.773, 7.67], [8.006, 0.011, 5.761], [4.306, 9.66, 11.322], [5.602, 4.932, 5.85], [1.937, 6.441, 5.608], [0.765, 7.635, 9.633], [5.473, 0.71, 6.498], [6.793, 5.755, 11.78], [7.048, 4.171, 7.902], [1.882, 6.879, 13.449], [9.766, 10.467, 7.614], [8.917, 0.516, 10.187], [5.776, 9.755, 11.931], [3.917, 10.13, 9.78], [3.097, 0.967, 9.374], [4.845, 4.035, 9.452], [7.562, 7.037, 12.403], [3.003, 5.303, 5.07], [2.064, 6.485, 7.233], [8.884, 0.577, 11.8], [0.95, 4.922, 15.521], [2.005, 3.828, 9.282], [5.173, 6.148, 11.851], [3.913, 1.186, 6.342], [8.781, 8.101, 12.743], [6.458, 4.115, 9.401], [3.442, 0.187, 12.295], [5.527, 7.832, 9.759], [9.46, 9.825, 6.124], [6.925, 5.453, 10.191], [7.665, 1.368, 7.955], [1.809, 9.397, 5.865], [8.254, 7.879, 9.486], [6.841, 5.403, 6.847], [6.835, 9.361, 7.874], [8.318, 9.739, 12.622], [0.903, 2.698, 9.721], [6.793, 7.977, 8.729], [0.389, 10.054, 5.34], [3.007, 0.001, 5.633], [3.681, 1.798, 12.071], [3.948, 2.685, 5.623], [3.412, 4.609, 8.978], [1.074, 7.456, 8.068], [0.328, 6.162, 5.303], [9.141, 1.09, 8.63], [9.542, 6.713, 6.181], [2.353, 2.364, 12.871], [3.537, 4.511, 7.396], [3.68, 2.041, 10.469], [7.712, 1.622, 12.4], [9.619, 5.705, 10.512], [3.166, 1.264, 7.788], [1.465, 8.93, 7.428], [0.519, 3.161, 11.228], [3.407, 6.066, 9.767], [2.218, 7.992, 5.103], [10.384, 0.918, 12.39], [6.672, 2.807, 11.915], [8.254, 5.712, 6.067], [1.517, 1.166, 9.717], [6.946, 0.243, 7.004], [0.67, 2.365, 12.632], [9.787, 8.695, 22.493], [2.783, 2.198, 20.924], [8.032, 4.602, 22.92], [8.036, 0.788, 21.405], [9.781, 2.2, 20.921], [4.534, 0.788, 21.408], [4.706, 5.322, 17.18], [7.763, 0.573, 19.163], [2.784, 7.446, 20.908], [1.035, 9.84, 22.925], [6.478, 1.167, 16.995], [8.038, 9.844, 22.926], [9.785, 4.919, 21.105], [6.286, 8.697, 22.497], [6.284, 10.173, 21.116], [1.037, 6.034, 21.388], [9.898, 6.964, 16.766], [4.4, 6.283, 19.103], [4.532, 9.844, 22.93], [0.871, 8.607, 18.641], [9.79, 7.446, 20.905], [2.786, 3.451, 22.506], [6.284, 3.455, 22.501], [8.033, 2.158, 22.877], [6.035, 2.776, 15.661], [9.783, 3.452, 22.503], [9.786, 10.173, 21.109], [7.253, 9.323, 15.495], [2.596, 2.153, 18.76], [7.979, 7.321, 15.943], [4.536, 2.156, 22.881], [8.27, 5.589, 15.02], [8.092, 10.411, 17.282], [1.035, 0.787, 21.403], [9.522, 3.972, 19.224], [0.92, 6.112, 19.148], [1.035, 7.398, 22.863], [9.726, 7.457, 18.722], [1.035, 4.596, 22.921], [1.378, 4.888, 17.478], [0.016, 3.116, 13.841], [4.471, 1.33, 19.252], [6.285, 4.92, 21.1], [8.038, 7.404, 22.859], [6.28, 2.199, 20.921], [2.787, 4.916, 21.107], [2.73, 7.579, 18.749], [8.036, 6.037, 21.386], [7.905, 2.804, 15.204], [4.536, 4.6, 22.922], [1.459, 9.114, 15.659], [2.785, 8.695, 22.496], [5.25, 1.184, 14.697], [9.444, 4.095, 15.302], [1.031, 2.153, 22.878], [6.175, 6.647, 16.668], [8.129, 8.47, 17.874], [5.778, 3.619, 17.568], [6.287, 7.449, 20.907], [9.801, 4.127, 17.264], [1.023, 3.472, 18.991], [2.492, 1.276, 16.928], [1.27, 0.766, 19.256], [3.092, 3.882, 17.555], [4.538, 7.403, 22.859], [3.354, 9.187, 17.984], [6.323, 2.07, 18.825], [2.785, 10.171, 21.112], [4.756, 4.346, 15.307], [9.919, 0.302, 16.943], [4.535, 6.035, 21.386], [1.328, 10.164, 17.324], [3.853, 5.951, 13.857], [9.265, 7.903, 14.243], [0.917, 5.674, 11.827], [0.932, 7.172, 15.18], [2.626, 2.957, 15.268], [1.629, 9.072, 12.972], [4.421, 10.488, 16.563], [7.837, 3.221, 19.218], [6.11, 7.835, 18.749], [5.146, 2.453, 12.419], [6.497, 10.336, 13.809], [8.531, 5.882, 19.255], [9.878, 8.097, 11.577], [2.76, 6.428, 17.029]]}, "structure_after_r2SCAN": {"cell_angstrom": [10.5, 10.5, 28.0], "elements": "O O Si O Si O Si O O O O Si O Si O O Si O O O O O O Si O O O O Si O O O Si Si Si O O Si O O Si O Si O O Si Si O O Si O Si Si O Si Si O O O O O O O O O O O Si O O Si Si Hf O O Hf O Hf Hf O O O O O O Hf O Hf O O O O O Hf Hf O Hf Hf O O Hf Hf O O Hf Hf Hf O O Hf O Hf O O O O O O Hf Hf O O O Hf O Hf O O O O O O O O O O O O Hf O O O Hf Hf Na O Na In Na Na Na O Na O In O O O", "tags": "11100011000100101010111111001111011110100100110001010000101110011011010122222211221222221121222212211121121121211122221212121121112111112112112111111111111111", "positions_angstrom": [[6.894, 2.791, 10.284], [3.588, 8.118, 11.381], [9.667, 7.17, 10.12], [10.055, 2.446, 8.866], [4.059, 4.326, 5.916], [10.076, 6.903, 7.707], [4.426, 6.952, 10.619], [6.961, 4.233, 12.484], [9.13, 8.247, 5.829], [6.52, 6.773, 7.67], [8.006, 0.011, 5.761], [4.271, 9.595, 11.267], [5.602, 4.932, 5.85], [1.937, 6.441, 5.608], [0.75, 7.647, 9.625], [5.473, 0.71, 6.498], [6.744, 5.691, 11.769], [7.048, 4.171, 7.902], [1.801, 6.643, 13.412], [9.766, 10.467, 7.614], [8.903, 0.465, 10.153], [5.75, 9.693, 11.85], [3.874, 10.07, 9.73], [3.08, 0.931, 9.367], [4.836, 3.963, 9.434], [7.503, 6.981, 12.37], [3.003, 5.303, 5.07], [2.064, 6.485, 7.233], [8.865, 0.488, 11.77], [0.786, 4.698, 15.455], [2.006, 3.786, 9.276], [5.128, 6.084, 11.832], [3.913, 1.186, 6.342], [8.741, 8.015, 12.736], [6.449, 4.072, 9.395], [3.407, 0.094, 12.253], [5.519, 7.803, 9.749], [9.46, 9.825, 6.124], [6.896, 5.418, 10.179], [7.665, 1.368, 7.955], [1.809, 9.397, 5.865], [8.252, 7.869, 9.48], [6.841, 5.403, 6.847], [6.835, 9.361, 7.874], [8.295, 9.652, 12.588], [0.906, 2.664, 9.718], [6.793, 7.977, 8.729], [0.389, 10.054, 5.34], [3.007, 0.001, 5.633], [3.678, 1.702, 12.084], [3.948, 2.685, 5.623], [3.411, 4.565, 8.978], [1.074, 7.456, 8.068], [0.328, 6.162, 5.303], [9.141, 1.09, 8.63], [9.542, 6.713, 6.181], [2.327, 2.25, 12.866], [3.537, 4.511, 7.396], [3.669, 1.975, 10.481], [7.722, 1.554, 12.347], [9.623, 5.636, 10.373], [3.166, 1.264, 7.788], [1.465, 8.93, 7.428], [0.518, 3.086, 11.232], [3.413, 6.027, 9.733], [2.218, 7.992, 5.103], [10.392, 0.778, 12.313], [6.673, 2.733, 11.892], [8.254, 5.712, 6.067], [1.5, 1.127, 9.689], [6.946, 0.243, 7.004], [0.654, 2.221, 12.6], [9.611, 8.412, 22.407], [2.607, 1.914, 20.838], [7.856, 4.318, 22.834], [7.859, 0.504, 21.318], [9.605, 1.917, 20.835], [4.358, 0.504, 21.322], [4.542, 5.066, 17.107], [7.593, 0.303, 19.079], [2.607, 7.162, 20.822], [0.859, 9.556, 22.839], [6.365, 0.94, 16.881], [7.862, 9.561, 22.84], [9.609, 4.635, 21.019], [6.109, 8.413, 22.411], [6.107, 9.889, 21.029], [0.86, 5.75, 21.302], [9.75, 6.691, 16.703], [4.234, 5.998, 19.01], [4.355, 9.56, 22.844], [0.717, 8.333, 18.535], [9.614, 7.163, 20.819], [2.609, 3.168, 22.42], [6.108, 3.171, 22.415], [7.856, 1.875, 22.791], [5.865, 2.547, 15.581], [9.607, 3.169, 22.417], [9.61, 9.889, 21.023], [7.095, 9.075, 15.412], [2.436, 1.886, 18.683], [7.842, 7.089, 15.867], [4.36, 1.873, 22.795], [8.195, 5.411, 14.879], [7.933, 10.148, 17.22], [0.859, 0.503, 21.317], [9.348, 3.688, 19.145], [0.751, 5.841, 19.067], [0.858, 7.114, 22.777], [9.565, 7.195, 18.653], [0.859, 4.312, 22.835], [1.21, 4.618, 17.417], [-0.09, 2.914, 13.786], [4.311, 1.071, 19.159], [6.109, 4.636, 21.014], [7.861, 7.12, 22.773], [6.104, 1.915, 20.835], [2.61, 4.633, 21.021], [2.57, 7.318, 18.675], [7.859, 5.753, 21.3], [7.709, 2.643, 15.046], [4.36, 4.317, 22.836], [1.364, 8.878, 15.568], [2.608, 8.411, 22.41], [5.07, 0.968, 14.598], [9.298, 3.879, 15.219], [0.854, 1.87, 22.792], [6.042, 6.369, 16.567], [7.97, 8.205, 17.802], [5.612, 3.373, 17.494], [6.111, 7.166, 20.821], [9.632, 3.826, 17.173], [0.861, 3.203, 18.921], [2.332, 1.012, 16.843], [1.109, 0.492, 19.158], [2.928, 3.615, 17.479], [4.362, 7.119, 22.773], [3.224, 8.909, 17.923], [6.159, 1.81, 18.74], [2.608, 9.887, 21.026], [4.583, 4.104, 15.229], [9.754, 0.024, 16.846], [4.359, 5.752, 21.3], [1.162, 9.908, 17.245], [3.751, 5.696, 13.792], [9.2, 7.766, 14.229], [0.712, 5.456, 11.909], [0.843, 6.923, 15.146], [2.501, 2.728, 15.239], [1.636, 8.843, 12.985], [4.258, 10.237, 16.489], [7.651, 2.97, 19.192], [5.946, 7.552, 18.663], [5.15, 2.37, 12.406], [6.406, 10.167, 13.772], [8.382, 5.606, 19.155], [9.855, 7.967, 11.59], [2.581, 6.172, 16.944]]}, "run_times": ["melt and quench of 2 cells with the learned potential PET-MAD, 64 runs (158 atoms): 2,750 to 7,012 s each on 4 vCPUs (AMD EPYC, Intel Xeon).", "r²SCAN relaxation, 126 runs (158 atoms): 117 to 786 s each on 16 vCPUs (AMD EPYC, Intel Xeon).", "HSE06 single point, 4 runs (158 atoms): 365 to 646 s each on 16 vCPUs (AMD EPYC)."]}